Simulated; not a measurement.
{"formula": "Y0.5La0.5B4", "space_group": "P4/mbm", "property": "random alloy", "of": {"alloy": "Y1-xLaxB4", "x": 0.5}, "method": {"name": "r²SCAN on a special quasirandom cell of 80 atoms, at 0 K and without the entropy of mixing", "program": "The DFT code, and icet 4.0 for the arrangement", "known_error": "We have no test on such alloys, and in our tests on eight alloys of two metals, the mixing energy missed the measured or fitted one by 17 meV per atom on average, and by 48 in Cu–Au."}, "notes": ["Neither end member was found to have moments, and the cell was calculated without spin.", "The distances are means over each shared site's 18 nearest atoms."], "values": {"mixing_energy_meV_per_atom": 8.0, "interaction_parameter_eV_per_shared_site": 0.16, "formation_energy_eV_per_atom": -0.633, "density_g_per_cm3": 4.88, "volume_Å3_per_atom": 10.69, "volume_above_vegards_law_percent": 0.2, "mean_nearest_neighbour_distances_Å": {"Y–B": 2.86, "La–B": 2.88}}, "structure": {"cell": {"a": 7.214, "c": 4.108}, "sites": [[{"Y": 0.5, "La": 0.5}, "4g", 0.1825, 0.6825, 0], ["B", "4e", 0, 0, 0.2045], ["B", "4h", 0.412, 0.912, 0.5], ["B", "8j", 0.0386, 0.1742, 0.5]], "relaxed_in": "r²SCAN", "starting_structure": "one between the relaxed YB4 and LaB4, both begun in the structure of YB4, which is a calculated one from the Materials Project"}, "ground_state": {"method": "r²SCAN", "program": "dft", "energy_above_hull_meV_per_atom": 8}, "notes_on_the_results": {"notes": ["The mixing energy takes the end members on the cell's own k-points, and would be 7.8 meV per atom with them on their usual meshes. In our tests on small cells of metals, the k-points left errors of up to 4 meV per atom in the mixing energy.", "The structure is the supercell's average, in YB4's symmetry, and the atoms lie up to 0.06 Å from its sites. A learned potential took the relaxation's first steps, and DFT finished it.", "The formation energy is relative to double hcp La, hcp Y (ferromagnetic in r²SCAN, unlike the real metal; the moments lower that metal by about 40 meV per Y atom) and α-rhombohedral B."]}, "run_times": {"this_property": ["r²SCAN single point, 3 runs (20 atoms): from 10 s (48 k-points, spin-polarised) to 17 s (160 k-points, light settings) on 4 vCPUs, summing to 37 s.", "r²SCAN single point (20 atoms, 432 k-points): 7 s on 16 vCPUs (AMD EPYC).", "r²SCAN relaxation (20 atoms, 180 k-points, 5 steps): 8 s on 16 vCPUs (AMD EPYC).", "r²SCAN single point with band energies (20 atoms, 216 k-points, bands at 115 k-points): 10 s on 16 vCPUs (AMD EPYC).", "The learned potential PET-MAD, first guess at the structure, which DFT may not use (20 atoms): 15 s on 4 vCPUs (Intel Xeon).", "r²SCAN single point, 3 runs (20 atoms): from 9 s (160 k-points, light settings) to 16 s (54 k-points, spin-polarised) on 4 vCPUs, summing to 39 s.", "r²SCAN single point, 4 runs: from 8 s (20 atoms, 384 k-points) to 1.7 min (80 atoms, 120 k-points) on 16 vCPUs (AMD EPYC), summing to 3.0 min.", "r²SCAN relaxation, 2 runs: 5 s (20 atoms, 160 k-points, 6 steps) and 1.7 min (80 atoms, 48 k-points, 5 steps) on 16 vCPUs (AMD EPYC).", "r²SCAN single point with band energies, 2 runs (20 atoms, 192 k-points): 5 s (bands at 118 k-points) and 11 s (bands at 323 k-points) on 16 vCPUs (AMD EPYC).", "r²SCAN single point with band energies, 2 runs (20 atoms, 192 k-points): 17 s (bands at 15 k-points) and 22 s (bands at 17 k-points) on 4 vCPUs.", "The learned potential PET-MAD, relaxations of the shaken end members, with the choice of their supercell, 2 runs: 40 s (120 atoms) and 71 s (80 atoms) on 4 vCPUs.", "HSE06 single point with band energies, 2 runs (20 atoms, bands at 6 k-points): 23 s (108 k-points) and 27 s (64 k-points) on 16 vCPUs (AMD EPYC).", "icet and the learned potential PET-MAD, search for a special quasirandom structure, and its relaxation to start DFT from (80 atoms): 34 s on 4 vCPUs (Intel Xeon).", "Together these used 2.0 vCPU-hours.", "Its runs, timed or not, include those on its pure end members."]}}